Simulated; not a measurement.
{"formula": "Fe2Al", "space_group": "P-3m1", "property": "surface energy and work function", "of": {"face": "(1 0 -1 0)", "terminations": ["Al, with Fe at 1.18 Å beneath it as cut", "Fe, with Fe at 1.18 Å beneath it as cut"]}, "method": {"name": "r²SCAN on a slab", "program": "dft", "known_error": "In our r²SCAN tests on four faces of Fe and Ni, work functions were 0.25 to 1.0 eV too low, and Fe's mean surface energy matched measurement; other magnets' are untested."}, "notes": ["The slab was started in the crystal's magnetic order, and no other was tried at the face.", "The surface stress is rough: in our test on one face of a metal, it went from 0.8 to 1.9 N/m with the mesh and the thickness.", "The moments are sizes, for each element's outermost atoms, however deep those lie. Each is within a sphere whose radius is about 0.4 of its atom's shortest bond, so a change in that bond at the face changes the value by that alone.", "The cut breaks 57.5 Fe–Al (2.55 to 2.85 Å) and 9.6 Fe–Fe (2.44 Å) bonds per nm², for the two new faces together.", "The slab's two sides differ, so its energy and stress are their means, and any pair of numbers is in the order of the terminations.", "The slab is bare and stoichiometric. A learned potential (PET-OMat) chose its cut and starting positions, from which r²SCAN relaxed it, with its middle held. A reconstruction may have been missed, and no other thickness was tried.", "The remaining notes are on the crystal's structure and ground state.", "r²SCAN can give a metal moments that are too large, or that the real one lacks, and can choose the wrong order."], "values": {"mean_surface_energy_J_per_m2": 2.36, "work_function_eV": [4.41, 3.88], "mean_tensile_surface_stress_averaged_over_directions_N_per_m": 2.4, "outer_atoms_move_out_from_slab_middle_A": [{"Al": -0.08}, {"Fe": -0.01}], "moment_within_spheres_of_topmost_atoms_μB": [{"Fe": 2.66}, {"Fe": 3.07}], "their_moment_within_spheres_in_the_crystal_μB": [{"Fe": 2.55}, {"Fe": 2.55}]}, "structure": {"cell": {"a": 4.086, "c": 2.556}, "sites": [["Fe", "2d", "1/3", "2/3", 0.3775], ["Al", "1a", 0, 0, 0]], "relaxed_in": "r²SCAN", "starting_structure": "a calculated one from the Alexandria database", "slab": {"atoms": 12, "thickness_A": 14.2, "surface_cell": {"a": 2.56, "b": 4.09, "gamma": 90.0}}}, "ground_state": {"method": "r²SCAN", "program": "dft", "energy_above_hull_meV_per_atom": 0, "magnetic_order": "ferromagnetic"}, "notes_on_the_results": {"notes": ["Another cut of this face gives 2.51 J/m²."]}, "run_times": {"this_property": ["The learned potential PET-OMat, first guess at the structure, which DFT may not use (3 atoms): 6 s on 4 vCPUs (AMD EPYC).", "The learned potential PET-OMat, screening and relaxations of candidate slabs, 3 runs (at most 96 atoms): from 21 s (1 face) to 1.8 min (13 faces) on 16 vCPUs (AMD EPYC), summing to 2.8 min.", "r²SCAN relaxation in a fixed cell, 5 runs (spin-polarised, cell with vacuum): from 20 s (15 atoms, 81 k-points, 5 steps) to 79 s (30 atoms, 54 k-points, 5 steps) on 16 vCPUs (AMD EPYC), summing to 3.5 min.", "r²SCAN single point, 7 runs (spin-polarised): from 23 s (15 atoms, 196 k-points, cell with vacuum) to 78 s (30 atoms, 112 k-points, cell with vacuum) on 16 vCPUs (AMD EPYC), summing to 5.0 min.", "r²SCAN single point, 3 runs (3 atoms, spin-polarised): from 20 s (5,096 k-points) to 1.8 min (5,852 k-points) on 4 vCPUs (AMD EPYC), summing to 3.1 min.", "Together these used 3.2 vCPU-hours.", "These runs were for 5 cuts of its faces together."]}}